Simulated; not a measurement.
{"formula": "Zr2Pd2InBi", "space_group": "I-42d", "property": "elastic stiffness", "method": {"name": "r²SCAN, from the stresses under strains of about 1% with the atoms relaxed, at 0 K", "program": "dft", "known_error": "In our tests of r²SCAN on semiconductors and insulators without moments, the bulk modulus was typically 6% from the measured one (167 crystals), and the shear modulus 4%, mostly too high (57)."}, "notes": ["The constants are the independent ones, in Voigt's notation, with x along a and y in the plane of a and b.", "The first three moduli are a polycrystal's, as Hill's means of Reuss's and Voigt's bounds, and they give the sound speeds and the Debye temperature. The hydrostatic bulk modulus is a single crystal's, in the limit of zero pressure. The minimum conductivity is Cahill's estimate of what vibrations alone would carry in the same solid fully disordered, at high temperature, and isn't the crystal's.", "An elastically stable crystal can still have unstable vibrations.", "The values leave out spin–orbit coupling.", "The remaining notes are on the crystal's structure and ground state.", "Without spin–orbit coupling, the gap in r²SCAN of a compound of Pb, Bi or Po can be far wider than the real one, as it is in PbTe and Bi₂Te₃."], "structure": {"cell": {"a": 6.414, "c": 12.87}, "sites": [["Zr", "8c", 0, 0, 0.2447], ["Pd", "8d", 0.247, 0.25, 0.125], ["In", "4a", 0, 0, 0], ["Bi", "4b", 0, 0, 0.5]], "relaxed_in": "r²SCAN", "starting_structure": "a calculated one from the Open Quantum Materials Database"}, "values": {"bulk_modulus_GPa": 118, "shear_modulus_GPa": 52.7, "young_modulus_GPa": 138, "poisson_ratio": 0.31, "elastically_stable": true, "elastic_constants_GPa": {"C11": 180, "C12": 88.2, "C13": 87.1, "C33": 175, "C44": 58.4, "C66": 57.9}, "density_g_per_cm3": 9.02, "hydrostatic_bulk_modulus_GPa": 118, "bulk_modulus_bounds_GPa": [118, 118], "shear_modulus_bounds_GPa": [52.3, 53.1], "universal_anisotropy_index": 0.08, "bulk_over_shear_modulus": 2.23, "young_moduli_along_x_y_z_GPa": [122, 122, 118], "linear_compressibilities_along_x_y_z_per_TPa": [2.77, 2.77, 2.96], "longitudinal_sound_speed_km_per_s": 4.57, "transverse_sound_speed_km_per_s": 2.42, "mean_sound_speed_km_per_s": 2.7, "debye_temperature_K": 287, "minimum_lattice_thermal_conductivity_W_per_m_K": 0.66}, "ground_state": {"method": "r²SCAN", "program": "dft", "energy_above_hull_meV_per_atom": 0, "magnetic_order": "none"}, "run_times": {"this_property": ["r²SCAN relaxation in a fixed cell for the elastic constants, 4 runs (12 atoms, 11×11×11 k-mesh): from 4.0 min (5 steps) to 6.5 min (4 steps) on 16 vCPUs (AMD EPYC), summing to 21 min."]}}